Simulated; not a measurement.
{"pair": "Li–Be", "atomic_numbers": [3, 4], "series": ["Short-range repulsion between Li and another atom", "Short-range repulsion between Be and another atom"], "about": "The energy of two neutral atoms as they're pushed together, over that of the separate atoms in the same method. It sets how an ion scatters and slows in plasma etching, sputtering and implantation. Each value is that of the lowest electronic state found with the nuclei at rest. A real collision can be too fast to stay in that state, and can eject electrons, and in a solid the neighbours change the last few eV.", "method": "All-electron calculations in PySCF, spin-unrestricted, with scalar relativity (spin-free X2C), Gaussian nuclei, density fitting and no spin–orbit coupling. The basis is Dyall's uncontracted all-electron triple-zeta one, to which we added even-tempered diffuse functions, and d and f functions in its gaps. It has no counterpoise correction. Of the functionals, r²SCAN is the main one, and only ωB97M-V has a term for dispersion.", "search": "At each distance r²SCAN searched the spins and the numbers of filled σ, π, δ and φ orbitals, in the like double-zeta basis, with real orbitals and the symmetry C2v. It moved one electron at a time, tried the neighbouring distances' configurations and orbitals, and tried opposite spins on the two atoms. The other methods ranked up to twelve of its configurations within 2 eV of its lowest, in that basis. Its own lowest few and each of theirs were then run in the triple-zeta basis, where each method gives its lowest. They all start from r²SCAN's orbitals, so they can miss a state that it puts higher or lacks, as where Hartree–Fock would part the two spins further, or slide into another of the same symmetry. No solution's stability was tested, so one may be a saddle point, and too high. For each free atom, up to eight within 2 eV were run in every method. A d-block atom was also run from every high-spin filling of its s and d orbitals, and of their hybrids. Under about 100 eV, Hartree–Fock then made a like search of its own for the pair, and gives the lower of its two results. MP2 and CCSD(T) weren't run on that search's states.", "correlated_methods": "CCSD(T) is unrestricted MP2 in the triple-zeta basis, plus the difference between CCSD(T) and MP2 in the double-zeta one, without its highest empty orbitals. For the pair it's the lowest over the configurations that are lowest in r²SCAN, ωB97M-V or MP2. A run with an amplitude over 0.6 has broken down, and isn't counted, for the pair or for an atom. CCSD(T) also needs the same Hartree–Fock determinant in both bases. So under 100 eV it isn't given where a jump in the difference between their MP2 correlation energies suggests otherwise, as at about 0.2% of points. MP2 and CCSD(T) correlate all 7 electrons.", "formulas": "ZBL, Kr–C and Molière aren't calculations of this pair. They're the general screened Coulomb formulas that simulators of sputtering and implantation use, with the last two on Firsov's screening length, as in SDTrimSP's manual (Mutzke et al., report IPP 2019-02).", "numerical_checks": "A sample of 89 pairs was searched again, about twice as widely. Atoms with open d shells are the hardest to search, and there is one such atom in 39 of those pairs, and two in 14. Of the sample's 1845 distances, the second search was over 0.05 eV lower at 5 (at worst by 0.08 eV, for Mg–La at 2.2 Å, or 4% of its energy of 2.11 eV), and the first at 4 (at worst by 0.12 eV, for Br–Zr at 2 Å, or 7.1% of its energy of -1.67 eV). At 24 test geometries of 12 pairs, a much finer grid, exact integrals on the same density, and dropping fewer nearly dependent functions each moved r²SCAN's repulsion by at most 0.004 eV, and at most 0.7%.", "lab_check": "This sort of pair hasn't been checked against measurements, which we have only for pairs of noble gases. Pairs of noble gases missed our check against 26 curves of 14 pairs, which were fitted to the scattering of fast beams between 1954 and 1974, and mostly come from one review (Leonas, Sov. Phys. Usp. 15, 266 (1973)). At the middles of those curves, from 0.4 to 78 eV, r²SCAN's closest approach is off by a mean 5.4% (the mark was 5%, the signed mean is +3.7% and the worst 13%), CCSD(T)'s by 5.4% and the ZBL formula's by 9.7%. In its changes between pairs, of a mean 0.61 Å, r²SCAN is off by 21% (the mark was a third), with the right sign in 219 of the 222 over 0.1 Å.", "free_atoms_in_r²SCAN": {"Li": {"spin": 1, "highest_filled_level_eV": -3.26}, "Be": {"spin": 0, "highest_filled_level_eV": -5.75}}, "energies_eV": [{"distance_Å": 0.05, "r²SCAN": 2667.1, "LDA": 2668.9, "PBE0": 2667.5, "ωB97M-V": 2666.9, "Hartree–Fock": 2668.5, "MP2": 2667.4, "CCSD(T)": 2667.6, "ZBL": 2556.6, "Kr–C": 2712.8, "Molière": 2590.6}, {"distance_Å": 0.07, "r²SCAN": 1733.7, "LDA": 1734.7, "PBE0": 1734.0, "ωB97M-V": 1733.5, "Hartree–Fock": 1735.0, "MP2": 1733.9, "CCSD(T)": 1734.1, "ZBL": 1644.1, "Kr–C": 1772.1, "Molière": 1686.2}, {"distance_Å": 0.1, "r²SCAN": 1069.5, "LDA": 1069.6, "PBE0": 1069.7, "ωB97M-V": 1069.2, "Hartree–Fock": 1071.0, "MP2": 1069.9, "CCSD(T)": 1069.9, "ZBL": 995.1, "Kr–C": 1092.7, "Molière": 1039.5}, {"distance_Å": 0.125, "r²SCAN": 778.5, "LDA": 777.9, "PBE0": 778.7, "ωB97M-V": 778.3, "Hartree–Fock": 781.1, "MP2": 779.2, "CCSD(T)": 779.1, "ZBL": 711.4, "Kr–C": 791.3, "Molière": 753.9}, {"distance_Å": 0.15, "r²SCAN": 595.2, "LDA": 594.2, "PBE0": 595.5, "ωB97M-V": 595.2, "Hartree–Fock": 598.1, "MP2": 596.2, "CCSD(T)": 596.1, "ZBL": 533.0, "Kr–C": 599.9, "Molière": 572.5}, {"distance_Å": 0.2, "r²SCAN": 381.0, "LDA": 379.6, "PBE0": 381.4, "ωB97M-V": 381.2, "Hartree–Fock": 384.3, "MP2": 382.4, "CCSD(T)": 382.3, "ZBL": 327.5, "Kr–C": 377.2, "Molière": 360.9}, {"distance_Å": 0.25, "r²SCAN": 261.2, "LDA": 259.7, "PBE0": 261.6, "ωB97M-V": 261.5, "Hartree–Fock": 263.8, "MP2": 262.5, "CCSD(T)": 262.4, "ZBL": 217.6, "Kr–C": 256.7, "Molière": 246.1}, {"distance_Å": 0.3, "r²SCAN": 185.2, "LDA": 184.1, "PBE0": 185.7, "ωB97M-V": 185.7, "Hartree–Fock": 187.1, "MP2": 186.4, "CCSD(T)": 186.4, "ZBL": 152.0, "Kr–C": 184.0, "Molière": 176.9}, {"distance_Å": 0.35, "r²SCAN": 134.0, "LDA": 133.1, "PBE0": 134.4, "ωB97M-V": 134.8, "Hartree–Fock": 135.4, "MP2": 134.9, "CCSD(T)": 135.2, "ZBL": 110.2, "Kr–C": 136.9, "Molière": 132.2}, {"distance_Å": 0.4, "r²SCAN": 98.5, "LDA": 97.71, "PBE0": 98.85, "ωB97M-V": 99.24, "Hartree–Fock": 99.52, "MP2": 99.15, "CCSD(T)": 99.51, "ZBL": 82.03, "Kr–C": 104.8, "Molière": 101.8}, {"distance_Å": 0.45, "r²SCAN": 73.45, "LDA": 72.76, "PBE0": 73.77, "ωB97M-V": 74.17, "Hartree–Fock": 74.21, "MP2": 73.97, "CCSD(T)": 74.33, "ZBL": 62.45, "Kr–C": 81.86, "Molière": 80.38}, {"distance_Å": 0.5, "r²SCAN": 55.59, "LDA": 54.96, "PBE0": 55.89, "ωB97M-V": 56.29, "Hartree–Fock": 56.16, "MP2": 56.03, "CCSD(T)": 56.39, "ZBL": 48.42, "Kr–C": 65.08, "Molière": 64.71}, {"distance_Å": 0.6, "r²SCAN": 33.4, "LDA": 32.88, "PBE0": 33.69, "ωB97M-V": 34.11, "Hartree–Fock": 33.77, "MP2": 33.78, "CCSD(T)": 34.14, "ZBL": 30.41, "Kr–C": 42.79, "Molière": 43.92}, {"distance_Å": 0.7, "r²SCAN": 21.52, "LDA": 21.08, "PBE0": 21.8, "ωB97M-V": 22.25, "Hartree–Fock": 21.78, "MP2": 21.9, "CCSD(T)": 22.26, "ZBL": 20.0, "Kr–C": 29.29, "Molière": 31.2}, {"distance_Å": 0.8, "r²SCAN": 14.88, "LDA": 14.54, "PBE0": 15.16, "ωB97M-V": 15.64, "Hartree–Fock": 15.08, "MP2": 15.28, "CCSD(T)": 15.63, "ZBL": 13.64, "Kr–C": 20.67, "Molière": 22.9}, {"distance_Å": 0.9, "r²SCAN": 10.95, "LDA": 10.72, "PBE0": 11.23, "ωB97M-V": 11.76, "Hartree–Fock": 11.1, "MP2": 11.36, "CCSD(T)": 11.71, "ZBL": 9.567, "Kr–C": 14.95, "Molière": 17.21}, {"distance_Å": 1.0, "r²SCAN": 8.441, "LDA": 8.316, "PBE0": 8.727, "ωB97M-V": 9.301, "Hartree–Fock": 8.544, "MP2": 8.859, "CCSD(T)": 9.201, "ZBL": 6.866, "Kr–C": 11.03, "Molière": 13.16}, {"distance_Å": 1.1, "r²SCAN": 6.699, "LDA": 6.665, "PBE0": 6.99, "ωB97M-V": 7.466, "Hartree–Fock": 6.765, "MP2": 7.12, "CCSD(T)": 7.326, "ZBL": 5.02, "Kr–C": 8.278, "Molière": 10.2}, {"distance_Å": 1.2, "r²SCAN": 5.407, "LDA": 5.276, "PBE0": 5.599, "ωB97M-V": 5.8, "Hartree–Fock": 5.44, "MP2": 5.826, "CCSD(T)": 5.7, "ZBL": 3.728, "Kr–C": 6.305, "Molière": 7.983}, {"distance_Å": 1.3, "r²SCAN": 4.163, "LDA": 3.931, "PBE0": 4.227, "ωB97M-V": 4.422, "Hartree–Fock": 4.418, "MP2": 4.571, "CCSD(T)": 4.36, "ZBL": 2.805, "Kr–C": 4.864, "Molière": 6.302}, {"distance_Å": 1.4, "r²SCAN": 3.059, "LDA": 2.835, "PBE0": 3.11, "ωB97M-V": 3.299, "Hartree–Fock": 3.622, "MP2": 3.456, "CCSD(T)": 3.266, "ZBL": 2.135, "Kr–C": 3.794, "Molière": 5.009}, {"distance_Å": 1.5, "r²SCAN": 2.174, "LDA": 1.966, "PBE0": 2.222, "ωB97M-V": 2.41, "Hartree–Fock": 2.805, "MP2": 2.566, "CCSD(T)": 2.394, "ZBL": 1.641, "Kr–C": 2.989, "Molière": 4.004}, {"distance_Å": 1.6, "r²SCAN": 1.482, "LDA": 1.297, "PBE0": 1.534, "ωB97M-V": 1.727, "Hartree–Fock": 2.107, "MP2": 1.875, "CCSD(T)": 1.72, "ZBL": 1.272, "Kr–C": 2.374, "Molière": 3.216}, {"distance_Å": 1.8, "r²SCAN": 0.576, "LDA": 0.438, "PBE0": 0.646, "ωB97M-V": 0.853, "Hartree–Fock": 1.192, "MP2": 0.987, "CCSD(T)": 0.853, "ZBL": 0.783, "Kr–C": 1.53, "Molière": 2.099}, {"distance_Å": 2.0, "r²SCAN": -0.023, "LDA": -0.138, "PBE0": 0.059, "ωB97M-V": 0.257, "Hartree–Fock": 0.552, "MP2": 0.315, "CCSD(T)": 0.257, "ZBL": 0.495, "Kr–C": 1.008, "Molière": 1.388}, {"distance_Å": 2.2, "r²SCAN": -0.417, "LDA": -0.495, "PBE0": -0.321, "ωB97M-V": -0.097, "Hartree–Fock": 0.12, "MP2": -0.051, "CCSD(T)": -0.098, "ZBL": 0.321, "Kr–C": 0.677, "Molière": 0.927}], "closest_approach": {"about": "The turning point of a head-on collision with that energy in the centre-of-mass frame, by interpolating each method's energies.", "values": [{"energy_eV": 1, "distance_Å": {"r²SCAN": 1.694, "LDA": 1.658, "PBE0": 1.709, "ωB97M-V": 1.761, "Hartree–Fock": 1.853, "MP2": 1.797, "CCSD(T)": 1.76, "ZBL": 1.698, "Kr–C": 2.004, "Molière": 2.162}, "formulas'_errors_in_%_of_r²SCAN's_distance": {"ZBL": 0.2, "Kr–C": 18.3, "Molière": 27.6}, "of_the_methods_but_Hartree–Fock": {"spread_in_%_of_r²SCAN's_distance": 8.2, "against_ZBL": "they disagree on the sign"}}, {"energy_eV": 3, "distance_Å": {"r²SCAN": 1.406, "LDA": 1.383, "PBE0": 1.411, "ωB97M-V": 1.431, "Hartree–Fock": 1.475, "MP2": 1.448, "CCSD(T)": 1.428, "ZBL": 1.276, "Kr–C": 1.498, "Molière": 1.632}, "formulas'_errors_in_%_of_r²SCAN's_distance": {"ZBL": -9.2, "Kr–C": 6.6, "Molière": 16.1}, "of_the_methods_but_Hartree–Fock": {"spread_in_%_of_r²SCAN's_distance": 4.6, "against_ZBL": "all stop the atoms farther apart"}}, {"energy_eV": 10, "distance_Å": {"r²SCAN": 0.933, "LDA": 0.926, "PBE0": 0.944, "ωB97M-V": 0.968, "Hartree–Fock": 0.938, "MP2": 0.949, "CCSD(T)": 0.964, "ZBL": 0.887, "Kr–C": 1.034, "Molière": 1.108}, "formulas'_errors_in_%_of_r²SCAN's_distance": {"ZBL": -5.0, "Kr–C": 10.7, "Molière": 18.7}, "of_the_methods_but_Hartree–Fock": {"spread_in_%_of_r²SCAN's_distance": 4.5, "against_ZBL": "all stop the atoms farther apart"}}, {"energy_eV": 30, "distance_Å": {"r²SCAN": 0.623, "LDA": 0.619, "PBE0": 0.625, "ωB97M-V": 0.628, "Hartree–Fock": 0.626, "MP2": 0.626, "CCSD(T)": 0.629, "ZBL": 0.603, "Kr–C": 0.693, "Molière": 0.712}, "formulas'_errors_in_%_of_r²SCAN's_distance": {"ZBL": -3.2, "Kr–C": 11.3, "Molière": 14.3}, "of_the_methods_but_Hartree–Fock": {"spread_in_%_of_r²SCAN's_distance": 1.5, "against_ZBL": "all stop the atoms farther apart"}}, {"energy_eV": 100, "distance_Å": {"r²SCAN": 0.3975, "LDA": 0.3962, "PBE0": 0.3981, "ωB97M-V": 0.3987, "Hartree–Fock": 0.3992, "MP2": 0.3986, "CCSD(T)": 0.3992, "ZBL": 0.3659, "Kr–C": 0.4091, "Molière": 0.4037}, "formulas'_errors_in_%_of_r²SCAN's_distance": {"ZBL": -7.9, "Kr–C": 2.9, "Molière": 1.6}, "of_the_methods_but_Hartree–Fock": {"spread_in_%_of_r²SCAN's_distance": 0.8, "against_ZBL": "all stop the atoms farther apart"}}, {"energy_eV": 300, "distance_Å": {"r²SCAN": 0.231, "LDA": 0.2303, "PBE0": 0.2311, "ωB97M-V": 0.2311, "Hartree–Fock": 0.2322, "MP2": 0.2316, "CCSD(T)": 0.2315, "ZBL": 0.2101, "Kr–C": 0.2288, "Molière": 0.2231}, "formulas'_errors_in_%_of_r²SCAN's_distance": {"ZBL": -9.0, "Kr–C": -0.9, "Molière": -3.4}, "of_the_methods_but_Hartree–Fock": {"spread_in_%_of_r²SCAN's_distance": 0.6, "against_ZBL": "all stop the atoms farther apart"}}, {"energy_eV": 1000, "distance_Å": {"r²SCAN": 0.1049, "LDA": 0.1049, "PBE0": 0.1049, "ωB97M-V": 0.1049, "Hartree–Fock": 0.105, "MP2": 0.105, "CCSD(T)": 0.105, "ZBL": 0.0997, "Kr–C": 0.1064, "Molière": 0.1028}, "formulas'_errors_in_%_of_r²SCAN's_distance": {"ZBL": -5.0, "Kr–C": 1.5, "Molière": -2.0}, "of_the_methods_but_Hartree–Fock": {"spread_in_%_of_r²SCAN's_distance": 0.1, "against_ZBL": "all stop the atoms farther apart"}}]}, "momentum_transfer_cross_section": {"about": "The classical scattering integral of 1 − cos θ over the impact area, at that energy in the centre-of-mass frame, by our own quadrature. A calculated curve counts only where it's positive, so the pair's attraction is left out. The nuclear stopping is the energy that the moving atom loses to one at rest, integrated over the impact area, and so is that area times half its loss in a head-on collision. It's for the elements' mean masses, and leaves out electronic stopping.", "values": [{"energy_eV": 100, "area_Å²": {"r²SCAN": 0.685, "LDA": 0.68, "PBE0": 0.688, "ωB97M-V": 0.693, "Hartree–Fock": 0.689, "MP2": 0.689, "CCSD(T)": 0.693, "ZBL": 0.608, "Kr–C": 0.782, "Molière": 0.791}, "formulas'_errors_in_%_of_r²SCAN's_area": {"ZBL": -11.3, "Kr–C": 14.2, "Molière": 15.4}, "nuclear_stopping": {"Li on Be": {"energy_in_the_laboratory_eV": 177, "eV_Å²": {"r²SCAN": 59.6, "ZBL": 52.9}}, "Be on Li": {"energy_in_the_laboratory_eV": 230, "eV_Å²": {"r²SCAN": 77.4, "ZBL": 68.7}}}}, {"energy_eV": 300, "area_Å²": {"r²SCAN": 0.268, "LDA": 0.266, "PBE0": 0.269, "ωB97M-V": 0.269, "Hartree–Fock": 0.27, "MP2": 0.269, "CCSD(T)": 0.27, "ZBL": 0.223, "Kr–C": 0.273, "Molière": 0.264}, "formulas'_errors_in_%_of_r²SCAN's_area": {"ZBL": -16.7, "Kr–C": 1.8, "Molière": -1.6}, "nuclear_stopping": {"Li on Be": {"energy_in_the_laboratory_eV": 531, "eV_Å²": {"r²SCAN": 70.0, "ZBL": 58.3}}, "Be on Li": {"energy_in_the_laboratory_eV": 690, "eV_Å²": {"r²SCAN": 90.8, "ZBL": 75.7}}}}, {"energy_eV": 1000, "area_Å²": {"r²SCAN": 0.0689, "LDA": 0.0687, "PBE0": 0.069, "ωB97M-V": 0.069, "Hartree–Fock": 0.0694, "MP2": 0.0692, "CCSD(T)": 0.0692, "ZBL": 0.0593, "Kr–C": 0.0695, "Molière": 0.0657}, "formulas'_errors_in_%_of_r²SCAN's_area": {"ZBL": -13.9, "Kr–C": 0.8, "Molière": -4.7}, "nuclear_stopping": {"Li on Be": {"energy_in_the_laboratory_eV": 1770, "eV_Å²": {"r²SCAN": 60.0, "ZBL": 51.6}}, "Be on Li": {"energy_in_the_laboratory_eV": 2299, "eV_Å²": {"r²SCAN": 77.9, "ZBL": 67.1}}}}]}, "electronic_states": {"about": "In r²SCAN. The screening is the energy as a share of the bare nuclei's repulsion. The spin is the excess of electrons with one spin over those with the other, or 2S. Where S² is well over S(S + 1), the determinant mixes several spin states, and its spin needn't be the true ground state's. Other methods' spins are given where their lowest configuration's differs. A dipole is positive if the second atom's end is. The next configuration's energy is over the lowest's, and is given only where one that was run lies within 1 eV. It has to differ in its numbers of σ, π, δ or φ electrons, or of doubly filled orbitals.", "values": [{"distance_Å": 0.05, "screening": 0.772, "electrons": "5 σ, 2 π", "spin": 3, "S²": 3.76, "highest_filled_level_eV": -9.19, "dipole_D": 0.01, "starts_tried": 6}, {"distance_Å": 0.07, "screening": 0.702, "electrons": "5 σ, 2 π", "spin": 3, "S²": 3.76, "highest_filled_level_eV": -9.32, "dipole_D": 0.04, "starts_tried": 7}, {"distance_Å": 0.1, "screening": 0.619, "electrons": "5 σ, 2 π", "spin": 3, "S²": 3.76, "highest_filled_level_eV": -9.42, "dipole_D": 0.28, "spin_in_other_methods": {"PBE0": 1, "ωB97M-V": 1, "CCSD(T)": 1}, "next_configuration_eV": 0.12, "starts_tried": 9}, {"distance_Å": 0.125, "screening": 0.563, "electrons": "6 σ, 1 π", "spin": 1, "S²": 0.76, "highest_filled_level_eV": -8.3, "dipole_D": -0.19, "starts_tried": 6}, {"distance_Å": 0.15, "screening": 0.517, "electrons": "6 σ, 1 π", "spin": 1, "S²": 0.76, "highest_filled_level_eV": -7.92, "dipole_D": -0.27, "starts_tried": 6}, {"distance_Å": 0.2, "screening": 0.441, "electrons": "6 σ, 1 π", "spin": 1, "S²": 0.76, "highest_filled_level_eV": -7.32, "dipole_D": -0.44, "next_configuration_eV": 0.56, "starts_tried": 7}, {"distance_Å": 0.25, "screening": 0.378, "electrons": "5 σ, 2 π", "spin": 3, "S²": 3.75, "highest_filled_level_eV": -6.66, "dipole_D": -0.19, "spin_in_other_methods": {"LDA": 1, "PBE0": 1, "ωB97M-V": 1, "MP2": 1, "CCSD(T)": 1}, "next_configuration_eV": 0.0, "starts_tried": 8}, {"distance_Å": 0.3, "screening": 0.321, "electrons": "5 σ, 2 π", "spin": 3, "S²": 3.75, "highest_filled_level_eV": -6.38, "dipole_D": -0.35, "spin_in_other_methods": {"ωB97M-V": 1, "CCSD(T)": 1}, "next_configuration_eV": 0.41, "starts_tried": 7}, {"distance_Å": 0.35, "screening": 0.271, "electrons": "5 σ, 2 π", "spin": 3, "S²": 3.75, "highest_filled_level_eV": -6.22, "dipole_D": -0.5, "spin_in_other_methods": {"ωB97M-V": 1}, "next_configuration_eV": 0.71, "starts_tried": 7}, {"distance_Å": 0.4, "screening": 0.228, "electrons": "5 σ, 2 π", "spin": 3, "S²": 3.75, "highest_filled_level_eV": -6.12, "dipole_D": -0.63, "next_configuration_eV": 0.93, "starts_tried": 7}, {"distance_Å": 0.45, "screening": 0.191, "electrons": "5 σ, 2 π", "spin": 3, "S²": 3.75, "highest_filled_level_eV": -6.02, "dipole_D": -0.77, "starts_tried": 7}, {"distance_Å": 0.5, "screening": 0.161, "electrons": "5 σ, 2 π", "spin": 3, "S²": 3.75, "highest_filled_level_eV": -5.94, "dipole_D": -0.9, "starts_tried": 7}, {"distance_Å": 0.6, "screening": 0.116, "electrons": "5 σ, 2 π", "spin": 3, "S²": 3.75, "highest_filled_level_eV": -5.76, "dipole_D": -1.16, "starts_tried": 7}, {"distance_Å": 0.7, "screening": 0.0872, "electrons": "5 σ, 2 π", "spin": 3, "S²": 3.75, "highest_filled_level_eV": -5.57, "dipole_D": -1.41, "starts_tried": 7}, {"distance_Å": 0.8, "screening": 0.0689, "electrons": "5 σ, 2 π", "spin": 3, "S²": 3.75, "highest_filled_level_eV": -5.36, "dipole_D": -1.62, "starts_tried": 8}, {"distance_Å": 0.9, "screening": 0.057, "electrons": "5 σ, 2 π", "spin": 3, "S²": 3.75, "highest_filled_level_eV": -5.13, "dipole_D": -1.78, "starts_tried": 8}, {"distance_Å": 1.0, "screening": 0.0489, "electrons": "5 σ, 2 π", "spin": 3, "S²": 3.75, "highest_filled_level_eV": -4.89, "dipole_D": -1.88, "next_configuration_eV": 0.79, "starts_tried": 8}, {"distance_Å": 1.1, "screening": 0.0426, "electrons": "5 σ, 2 π", "spin": 3, "S²": 3.75, "highest_filled_level_eV": -4.64, "dipole_D": -1.92, "spin_in_other_methods": {"ωB97M-V": 1, "CCSD(T)": 1}, "next_configuration_eV": 0.46, "starts_tried": 8}, {"distance_Å": 1.2, "screening": 0.0375, "electrons": "5 σ, 2 π", "spin": 3, "S²": 3.75, "highest_filled_level_eV": -4.39, "dipole_D": -1.93, "spin_in_other_methods": {"LDA": 1, "PBE0": 1, "ωB97M-V": 1, "CCSD(T)": 1}, "next_configuration_eV": 0.11, "starts_tried": 12}, {"distance_Å": 1.3, "screening": 0.0313, "electrons": "6 σ, 1 π", "spin": 1, "S²": 0.81, "highest_filled_level_eV": -4.01, "dipole_D": -3.08, "spin_in_other_methods": {"Hartree–Fock": 3}, "next_configuration_eV": 0.25, "starts_tried": 11}, {"distance_Å": 1.4, "screening": 0.0248, "electrons": "6 σ, 1 π", "spin": 1, "S²": 0.8, "highest_filled_level_eV": -3.68, "dipole_D": -3.01, "spin_in_other_methods": {"Hartree–Fock": 3}, "next_configuration_eV": 0.58, "starts_tried": 11}, {"distance_Å": 1.5, "screening": 0.0189, "electrons": "6 σ, 1 π", "spin": 1, "S²": 0.79, "highest_filled_level_eV": -3.41, "dipole_D": -2.98, "next_configuration_eV": 0.87, "starts_tried": 11}, {"distance_Å": 1.6, "screening": 0.0137, "electrons": "6 σ, 1 π", "spin": 1, "S²": 0.78, "highest_filled_level_eV": -3.2, "dipole_D": -2.98, "next_configuration_eV": 0.63, "starts_tried": 11}, {"distance_Å": 1.8, "screening": 0.006, "electrons": "6 σ, 1 π", "spin": 1, "S²": 0.77, "highest_filled_level_eV": -2.91, "dipole_D": -3.18, "next_configuration_eV": 0.17, "starts_tried": 11}, {"distance_Å": 2.0, "screening": -0.00027, "electrons": "7 σ", "spin": 1, "S²": 0.77, "highest_filled_level_eV": -2.99, "dipole_D": -3.2, "next_configuration_eV": 0.16, "starts_tried": 11}, {"distance_Å": 2.2, "screening": -0.00531, "electrons": "7 σ", "spin": 1, "S²": 0.77, "highest_filled_level_eV": -3.07, "dipole_D": -3.23, "next_configuration_eV": 0.4, "starts_tried": 9}]}, "convergence_with_the_basis": [{"distance_Å": 0.05, "r²SCAN_eV": {"double_zeta": 2667.5, "triple_zeta": 2667.1, "quadruple_zeta": 2667.0}, "triple_over_quadruple_in_%": 0.0}, {"distance_Å": 0.25, "r²SCAN_eV": {"double_zeta": 261.6, "triple_zeta": 261.2, "quadruple_zeta": 261.2}, "triple_over_quadruple_in_%": 0.0}, {"distance_Å": 0.6, "r²SCAN_eV": {"double_zeta": 33.57, "triple_zeta": 33.4, "quadruple_zeta": 33.39}, "triple_over_quadruple_in_%": 0.0}, {"distance_Å": 1.4, "r²SCAN_eV": {"double_zeta": 3.094, "triple_zeta": 3.059, "quadruple_zeta": 3.055}, "triple_over_quadruple_in_%": 0.1}], "against_VASP": {"about": "How close VASP's PAW files can come. These are other runs than those above: r²SCAN without spin and with Fermi smearing of 0.3 eV, for the pair and its atoms, so that both codes treat spin and occupations alike. The values are free energies. VASP had its PBE-made files, a cubic box of 11 Å and the stated cutoff. Its error is against PySCF with all electrons, and includes those of its frozen cores, its overlapping spheres, its cutoff and its box, and that of PySCF's basis. The box's reached 3.5% in tests with Cs, at 3 eV. VASP's error is given as a percentage only where the all-electron repulsion is over 3 eV. A null is a run that didn't converge or finish, as VASP's may not where its spheres overlap far.", "values": [{"distance_Å": 0.25, "all_electrons_eV": 261.5, "VASP_eV": {"Li and Be at 400 eV": 84.41, "Li_sv and Be_sv at 500 eV": null, "Li_AE_GW and Be_sv_GW at 900 eV": 352.1}, "error_in_%": {"Li and Be at 400 eV": -67.7, "Li_AE_GW and Be_sv_GW at 900 eV": 34.6}}, {"distance_Å": 0.3, "all_electrons_eV": 185.9, "VASP_eV": {"Li and Be at 400 eV": 65.73, "Li_sv and Be_sv at 500 eV": null, "Li_AE_GW and Be_sv_GW at 900 eV": 242.1}, "error_in_%": {"Li and Be at 400 eV": -64.6, "Li_AE_GW and Be_sv_GW at 900 eV": 30.2}}, {"distance_Å": 0.35, "all_electrons_eV": 135.0, "VASP_eV": {"Li and Be at 400 eV": 52.67, "Li_sv and Be_sv at 500 eV": null, "Li_AE_GW and Be_sv_GW at 900 eV": 169.8}, "error_in_%": {"Li and Be at 400 eV": -61.0, "Li_AE_GW and Be_sv_GW at 900 eV": 25.8}}, {"distance_Å": 0.4, "all_electrons_eV": 99.72, "VASP_eV": {"Li and Be at 400 eV": 43.15, "Li_sv and Be_sv at 500 eV": null, "Li_AE_GW and Be_sv_GW at 900 eV": 121.2}, "error_in_%": {"Li and Be at 400 eV": -56.7, "Li_AE_GW and Be_sv_GW at 900 eV": 21.6}}, {"distance_Å": 0.45, "all_electrons_eV": 74.81, "VASP_eV": {"Li and Be at 400 eV": 36.01, "Li_sv and Be_sv at 500 eV": 63.82, "Li_AE_GW and Be_sv_GW at 900 eV": 88.16}, "error_in_%": {"Li and Be at 400 eV": -51.9, "Li_sv and Be_sv at 500 eV": -14.7, "Li_AE_GW and Be_sv_GW at 900 eV": 17.9}}, {"distance_Å": 0.5, "all_electrons_eV": 57.03, "VASP_eV": {"Li and Be at 400 eV": 30.56, "Li_sv and Be_sv at 500 eV": 41.3, "Li_AE_GW and Be_sv_GW at 900 eV": 65.55}, "error_in_%": {"Li and Be at 400 eV": -46.4, "Li_sv and Be_sv at 500 eV": -27.6, "Li_AE_GW and Be_sv_GW at 900 eV": 14.9}}, {"distance_Å": 0.6, "all_electrons_eV": 34.9, "VASP_eV": {"Li and Be at 400 eV": 22.93, "Li_sv and Be_sv at 500 eV": 12.41, "Li_AE_GW and Be_sv_GW at 900 eV": 38.97}, "error_in_%": {"Li and Be at 400 eV": -34.3, "Li_sv and Be_sv at 500 eV": -64.5, "Li_AE_GW and Be_sv_GW at 900 eV": 11.7}}, {"distance_Å": 0.7, "all_electrons_eV": 22.97, "VASP_eV": {"Li and Be at 400 eV": 17.94, "Li_sv and Be_sv at 500 eV": 9.94, "Li_AE_GW and Be_sv_GW at 900 eV": 25.2}, "error_in_%": {"Li and Be at 400 eV": -21.9, "Li_sv and Be_sv at 500 eV": -56.7, "Li_AE_GW and Be_sv_GW at 900 eV": 9.7}}, {"distance_Å": 0.8, "all_electrons_eV": 16.21, "VASP_eV": {"Li and Be at 400 eV": 14.38, "Li_sv and Be_sv at 500 eV": 10.67, "Li_AE_GW and Be_sv_GW at 900 eV": 17.33}, "error_in_%": {"Li and Be at 400 eV": -11.3, "Li_sv and Be_sv at 500 eV": -34.2, "Li_AE_GW and Be_sv_GW at 900 eV": 6.9}}, {"distance_Å": 0.9, "all_electrons_eV": 12.08, "VASP_eV": {"Li and Be at 400 eV": 11.61, "Li_sv and Be_sv at 500 eV": 9.507, "Li_AE_GW and Be_sv_GW at 900 eV": 12.58}, "error_in_%": {"Li and Be at 400 eV": -3.9, "Li_sv and Be_sv at 500 eV": -21.3, "Li_AE_GW and Be_sv_GW at 900 eV": 4.1}}, {"distance_Å": 1.0, "all_electrons_eV": 9.288, "VASP_eV": {"Li and Be at 400 eV": 9.303, "Li_sv and Be_sv at 500 eV": 8.439, "Li_AE_GW and Be_sv_GW at 900 eV": 9.473}, "error_in_%": {"Li and Be at 400 eV": 0.2, "Li_sv and Be_sv at 500 eV": -9.1, "Li_AE_GW and Be_sv_GW at 900 eV": 2.0}}, {"distance_Å": 1.1, "all_electrons_eV": 7.186, "VASP_eV": {"Li and Be at 400 eV": 7.303, "Li_sv and Be_sv at 500 eV": 6.96, "Li_AE_GW and Be_sv_GW at 900 eV": 7.25}, "error_in_%": {"Li and Be at 400 eV": 1.6, "Li_sv and Be_sv at 500 eV": -3.2, "Li_AE_GW and Be_sv_GW at 900 eV": 0.9}}, {"distance_Å": 1.2, "all_electrons_eV": 5.494, "VASP_eV": {"Li and Be at 400 eV": 5.594, "Li_sv and Be_sv at 500 eV": 5.454, "Li_AE_GW and Be_sv_GW at 900 eV": 5.522}, "error_in_%": {"Li and Be at 400 eV": 1.8, "Li_sv and Be_sv at 500 eV": -0.7, "Li_AE_GW and Be_sv_GW at 900 eV": 0.5}}, {"distance_Å": 1.3, "all_electrons_eV": 4.102, "VASP_eV": {"Li and Be at 400 eV": 4.171, "Li_sv and Be_sv at 500 eV": 4.135, "Li_AE_GW and Be_sv_GW at 900 eV": 4.119}, "error_in_%": {"Li and Be at 400 eV": 1.7, "Li_sv and Be_sv at 500 eV": 0.8, "Li_AE_GW and Be_sv_GW at 900 eV": 0.4}}]}, "run_times": ["a free atom's levels in PySCF, in r²SCAN and then Hartree–Fock, to choose its frozen core, 2 runs (1 atoms): 2 to 3 s each on 16 vCPUs (AMD EPYC).", "all-electron runs of a free atom in PySCF: a search of its configurations in r²SCAN, and then LDA, PBE0, ωB97M-V, Hartree–Fock, MP2 and CCSD(T), 2 runs (1 atoms): 7 to 8 s each on 16 vCPUs (AMD EPYC).", "all-electron runs of the pair at each distance in PySCF: a search of its configurations in r²SCAN, and then LDA, PBE0, ωB97M-V, Hartree–Fock, MP2 and CCSD(T) (2 atoms): 135 s on 16 vCPUs (AMD EPYC).", "a search of the pair's configurations, in all-electron Hartree–Fock in PySCF (2 atoms): 14 s on 16 vCPUs (Intel Xeon).", "all-electron r²SCAN single points without spin in PySCF, of the pair and its atoms (2 atoms): 9 s on 16 vCPUs (AMD EPYC)."]}